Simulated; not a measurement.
{"formula": "RbBeInF6", "space_group": "P2_1/m", "property": "refractive index and optical absorption", "method": {"name": "r²SCAN by independent particles, moved to HSE06's gap, without excitons, local fields, phonons or spin–orbit coupling", "program": "dft", "known_error": "In our tests on 54 crystals with direct gaps over 1.2 eV, it missed the refractive index measured below the gap by 3% on average, while Abbe numbers were about a quarter too high, and absorption near the edge was often only half the measured."}, "notes": ["The onsets rest on HSE06's gap, which is too narrow in such halides, and leave out excitons, which lower a real edge and so take back part of that error. In our tests on five, that gap lay from 1.5 eV under the measured edge of absorption to 0.3 above it.", "The remaining notes are on the crystal's structure and ground state.", "The gap of a halide in r²SCAN is typically 25 to 35% too narrow, by our tests."], "values": {"refractive_index_at_long_wavelengths": 1.48, "electronic_permittivity": 2.18, "refractive_index_at_589_nm": 1.48, "refractive_index_at_589_nm_by_polarisation": {"at 53° from a": 1.48, "at 29° from c": 1.48, "along b": 1.49}, "birefringence_at_long_wavelengths": 0.014, "birefringence_at_589_nm": 0.014, "abbe_number": 97, "onset_of_direct_absorption_at_1_per_μm_eV": 7.66, "onset_above_band_gap_eV": 0.33, "onset_of_direct_absorption_at_10_per_μm_eV": 7.93, "direct_absorption_at_589_nm_per_μm": 0, "efficiency_of_an_ideal_solar_cell_0.5_μm_thick_by_direct_absorption_percent": 0.0}, "structure": {"cell": {"a": 6.433, "b": 5.632, "c": 6.956, "beta": 114.25}, "sites": [["Rb", "2e", 0.0793, 0.25, 0.2137], ["Be", "2e", 0.7652, 0.25, 0.5345], ["In", "2e", 0.3955, 0.25, 0.8251], ["F", "2e", 0.5664, 0.25, 0.6016], ["F", "2e", 0.9945, 0.25, 0.7335], ["F", "4f", 0.241, 0.5277, 0.6021], ["F", "4f", 0.3279, 0.0006, 0.032]], "relaxed_in": "r²SCAN", "starting_structure": "a guess, made by putting other elements into another crystal's structure, and relaxing or resizing it with learned potentials"}, "ground_state": {"method": "r²SCAN", "program": "dft", "energy_above_hull_meV_per_atom": 2, "magnetic_order": "none"}, "notes_on_the_results": {"notes": ["Every transition is moved up by 1.43 eV, which makes the least direct gap 7.38 eV, as in HSE06. The band gap in HSE06 is 7.34 eV, and without phonons nothing is absorbed between the two.", "The transition across r²SCAN's least direct gap, at Γ, is forbidden or nearly so: its Kane energy 2|p|²/m is under 0.01 eV. The first transition at that point whose mean Kane energy is 1 eV or more lies 0.30 eV higher.", "The polarisations' onsets lie close together: their spread, from where one reaches 1 per μm to where all do, is 0.05 eV.", "Up to 14 eV, the mean ε₂, smoothed by 0.1 eV, has peaks of 1.0 at 8.4 eV and 0.63 at 11.2 eV."]}, "run_times": {"this_property": ["HSE06 single point with band energies (18 atoms, 24 k-points, bands at 4 k-points): 16 s on 16 vCPUs (AMD EPYC).", "r²SCAN single point with independent-particle optics (18 atoms, 72 k-points, 36-point k-mesh for the optics, 121 bands, k·p interpolation between the k-points): 58 s on 4 vCPUs (Intel Xeon).", "r²SCAN single point with independent-particle optics (18 atoms, 72 k-points, 1 k-point for the optics, 36 empty bands): 26 s on 4 vCPUs (Intel Xeon).", "Together these used 9.9 vCPU-minutes."]}}